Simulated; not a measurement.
{"material": "amorphous SiO₂/largely crystalline HfO₂ with an oxide layer of 50% C and 50% Ca", "family": "dipole layers between amorphous silica and largely crystalline hafnia", "design": {"dopant": "C", "codopant": "Ca", "share": 50}, "added_cations_1e14_per_cm2": {"C": 3.63, "Ca": 3.63}, "method": "Learned potentials made this structure. NEP89 quenched the two films, and PET-MAD relaxed them, and then, with every mass set to 25 u, melted the middle of the stack at 5000 K, held it at 3200 K for 4.5 ps, cooled it to 1400 K in 9 ps and then to 100 K, and relaxed it. r²SCAN at 500 eV (PAW, Γ point, dipole correction) then relaxed it for up to 12 steps, towards 0.12 eV/Å. Atoms tagged 0 stayed where the potentials put them, and those tagged 2 moved as one body. The undoped stacks' and crystalline oxides' values were calculated beforehand in the DFT code, with the same PAW files. A threshold shift is the vacuum step of a blank, which is the same stack with a layer of HfO₂, less this stack's. In trials with C alone, no chain of bonds joined the silica to the hafnia in 12 of 16 cells. The shift of such a cell is that of two separate faces with the oxide between them, and not of a bonded gate stack. About half of the carbon was free CO₂.", "check_against_measurements": "This method missed its check: for six elements, differences between mean shifts were 0.32 V off, where 0.25 was allowed and predicting no change gives 0.44. That supports a large change's direction, and not its size. The other quantities are unchecked. No measured shift was compared for C. No measured shift was compared for Ca.", "limits": "There is no silicon channel, gate metal or fixed charge, and the layer was put at the interface by hand. The potentials have no explicit long-range electrostatics. PET-MAD's energies favour large dipoles more than r²SCAN's do, so it probably exaggerates differences between layers. The slab's free faces can set its gap. The melt's height is fixed by an assumed volume for each oxide, which the added thickness mostly repeats.", "note": "This is one small glass. Its step scatters from glass to glass by 0.6 to 1.2 V, depending on the layer, so only the mean of many is a prediction. A state's shares are as the DFT code divides it among the atoms, and another division would give other shares.", "zero_of_the_shifts": "The blank only adds HfO₂ to HfO₂, which should shift nothing, yet its vacuum step lies 0.26 ± 0.05 V from that of the stack with no layer, for an unknown cause. So the zero of these shifts is unsure by about that much, and those from the blank were mostly more negative than the measured ones.", "threshold_shift_of_all_cells_V": {"mean": -0.777, "standard_error": 0.092, "cells": 124, "mean_from_the_stack_with_no_layer": -0.517}, "r2SCAN": {"vacuum_step_hafnia_less_silica_eV": -0.191, "slab_gap_eV": 4.289, "highest_filled_state_shares": {"Si": 0.0, "O": 0.95, "Hf": 0.01, "C": 0.02, "Ca": 0.03}, "lowest_empty_state_shares": {"Si": 0.27, "O": 0.7, "Hf": 0.01, "C": 0.0, "Ca": 0.02}, "threshold_shift_V": -0.771, "largest_force_left_eV_per_angstrom": 2.112, "dopants": {"C": {"effective_coordination_number": 2.68, "oxygen_bond_angstrom": 1.255, "share_of_its_oxygens_on_Si": 0.09, "share_of_its_oxygens_on_Hf": 0.45}, "Ca": {"effective_coordination_number": 5.2, "oxygen_bond_angstrom": 2.36, "share_of_its_oxygens_on_Si": 0.5, "share_of_its_oxygens_on_Hf": 0.35}}, "Si_O_Si_bridges": 45, "oxygens_on_one_Si": 6, "O_O_bonds": 0}, "structure_from_the_learned_potentials": {"cell_angstrom": [10.5, 10.5, 29.0], "elements": "Si O Si O O Si Si O Si O O O O Si O Si O O O O Si O Si O O Si Si Si O O O O Si O O Si O O O Si O O O Si O Si O O O O O O O Si Si O O O O O O O Si Si Si O Si O O Si O O Hf Hf Hf Hf Hf O O O Hf Hf O Hf Hf O O O O O O Hf O O O O O O Hf Hf O Hf O O O O O O Hf O O O Hf O Hf O Hf Hf O O O O O Hf O Hf O O O O O Hf Hf O Hf Hf O O O O O O O O O O O O O C Ca O O C Ca O Ca O Ca O O C O C", "tags": "11110010100100000000010111100001010100101010001010110011000111111111001122212222211122112112121211111212111212122212112122121212122112212111212211111111111111111111", "positions_angstrom": [[7.171, 4.815, 8.823], [5.265, 2.764, 11.688], [3.828, 10.117, 12.818], [2.575, 9.458, 13.55], [0.617, 8.298, 5.528], [5.634, 7.336, 8.209], [5.679, 4.27, 11.27], [6.863, 6.361, 8.658], [6.826, 0.005, 14.061], [8.092, 10.269, 7.604], [0.619, 5.64, 5.664], [5.031, 7.835, 9.583], [3.835, 1.949, 5.038], [0.667, 4.243, 6.494], [4.625, 6.351, 7.383], [8.202, 0.136, 6.01], [4.425, 3.103, 7.279], [7.179, 9.641, 5.198], [0.771, 4.534, 8.092], [8.822, 2.155, 8.238], [4.677, 1.736, 8.118], [5.949, 4.156, 9.657], [8.435, 2.931, 6.872], [0.24, 9.197, 10.15], [7.014, 4.868, 11.971], [2.962, 5.36, 11.144], [3.81, 2.236, 11.141], [1.352, 7.004, 6.124], [7.817, 1.752, 5.887], [5.42, 7.312, 5.036], [9.778, 3.491, 6.172], [2.753, 3.457, 11.262], [3.579, 0.453, 5.681], [8.495, 2.829, 11.545], [2.006, 3.444, 6.061], [3.728, 8.275, 10.406], [9.753, 10.49, 5.53], [1.272, 7.04, 7.757], [2.932, 7.127, 11.172], [5.799, 8.831, 5.603], [4.253, 9.384, 11.428], [2.869, 7.014, 5.575], [3.325, 1.093, 12.205], [7.788, 0.97, 8.653], [6.238, 1.427, 8.442], [0.658, 9.84, 6.026], [8.499, 4.727, 9.751], [2.009, 0.063, 5.471], [0.319, 6.352, 10.102], [0.725, 9.852, 7.635], [8.107, 0.616, 10.206], [8.702, 3.409, 14.485], [3.978, 0.544, 7.259], [3.627, 3.347, 5.884], [0.315, 6.218, 11.749], [2.755, 8.949, 9.224], [5.976, 8.555, 7.196], [4.214, 4.76, 5.285], [7.401, 4.099, 7.395], [1.638, 5.332, 12.148], [0.161, 7.495, 12.646], [3.938, 1.753, 9.582], [8.428, 4.398, 11.334], [1.271, 5.811, 8.919], [8.588, 1.218, 11.664], [4.511, 5.3, 11.627], [1.195, 9.115, 8.962], [9.677, 5.068, 12.09], [4.566, 9.791, 5.12], [4.319, 6.324, 5.78], [10.103, 1.026, 12.155], [2.686, 5.351, 9.507], [6.743, 4.419, 22.432], [9.331, 2.666, 23.53], [4.08, 9.668, 23.523], [2.358, 4.243, 18.43], [9.333, 9.665, 23.528], [8.184, 0.919, 23.956], [5.334, 6.167, 21.947], [2.612, 6.168, 22.143], [1.497, 4.419, 22.434], [5.164, 6.221, 19.788], [1.561, 3.089, 14.826], [10.296, 2.665, 19.826], [9.33, 6.164, 23.53], [5.374, 4.421, 23.907], [9.211, 7.904, 20.003], [6.514, 6.16, 18.34], [0.124, 7.921, 23.896], [3.719, 9.754, 18.157], [4.749, 7.259, 15.862], [1.497, 7.919, 22.427], [1.207, 0.909, 20.309], [8.182, 4.419, 23.958], [3.889, 6.535, 17.825], [0.123, 4.414, 23.904], [8.987, 6.131, 18.243], [9.161, 0.934, 20.118], [2.385, 8.005, 18.639], [2.485, 0.902, 18.729], [3.942, 0.896, 20.141], [6.746, 7.914, 22.428], [3.641, 2.54, 18.269], [2.61, 2.671, 22.146], [6.476, 0.91, 20.269], [6.438, 2.68, 18.361], [7.5, 8.241, 16.318], [0.085, 2.661, 21.948], [5.05, 2.7, 19.777], [7.864, 6.165, 22.136], [6.505, 7.953, 20.221], [5.331, 2.677, 21.947], [6.747, 0.919, 22.429], [2.61, 9.669, 22.135], [10.276, 9.678, 19.82], [5.373, 0.92, 23.895], [7.738, 0.948, 18.652], [5.084, 9.678, 19.821], [8.184, 7.911, 23.956], [1.21, 4.333, 20.233], [7.859, 2.67, 22.142], [2.933, 7.922, 23.954], [1.16, 2.556, 18.323], [4.08, 2.67, 23.533], [1.191, 7.964, 20.303], [1.494, 0.918, 22.429], [7.652, 9.017, 14.214], [2.933, 0.917, 23.954], [1.366, 6.18, 18.464], [0.082, 9.67, 21.943], [5.374, 7.919, 23.9], [7.809, 7.896, 18.498], [7.751, 4.422, 18.651], [2.933, 4.422, 23.964], [4.082, 6.169, 23.532], [10.353, 6.149, 19.811], [5.333, 9.664, 21.94], [8.884, 9.73, 18.286], [1.2, 9.693, 18.347], [3.961, 4.57, 19.701], [0.089, 6.164, 21.95], [9.178, 4.416, 20.098], [0.124, 0.914, 23.902], [7.856, 9.666, 22.146], [3.935, 7.904, 19.978], [7.598, 4.432, 16.244], [8.899, 2.664, 18.262], [9.477, 8.278, 15.278], [6.456, 4.44, 20.286], [1.572, 4.237, 15.362], [1.074, 7.454, 14.739], [2.636, 7.701, 16.463], [6.388, 9.724, 18.288], [8.144, 3.913, 15.375], [5.314, 9.548, 16.295], [7.515, 0.696, 12.778], [0.68, 9.616, 12.255], [2.314, 4.442, 16.424], [0.834, 3.09, 12.716], [0.902, 5.213, 14.887], [5.207, 10.178, 13.735], [8.256, 8.506, 15.311], [6.8, 0.616, 15.52], [3.81, 7.123, 16.638]]}, "structure_after_r2SCAN": {"cell_angstrom": [10.5, 10.5, 29.0], "elements": "Si O Si O O Si Si O Si O O O O Si O Si O O O O Si O Si O O Si Si Si O O O O Si O O Si O O O Si O O O Si O Si O O O O O O O Si Si O O O O O O O Si Si Si O Si O O Si O O Hf Hf Hf Hf Hf O O O Hf Hf O Hf Hf O O O O O O Hf O O O O O O Hf Hf O Hf O O O O O O Hf O O O Hf O Hf O Hf Hf O O O O O Hf O Hf O O O O O Hf Hf O Hf Hf O O O O O O O O O O O O O C Ca O O C Ca O Ca O Ca O O C O C", "tags": "11110010100100000000010111100001010100101010001010110011000111111111001122212222211122112112121211111212111212122212112122121212122112212111212211111111111111111111", "positions_angstrom": [[7.159, 4.813, 8.815], [5.142, 2.762, 11.651], [3.567, 10.385, 12.542], [2.486, 9.711, 13.47], [0.617, 8.298, 5.528], [5.634, 7.336, 8.209], [5.696, 4.23, 11.267], [6.863, 6.361, 8.658], [6.494, 0.227, 13.833], [8.092, 10.269, 7.604], [0.619, 5.64, 5.664], [5.1, 7.88, 9.602], [3.835, 1.949, 5.038], [0.667, 4.243, 6.494], [4.625, 6.351, 7.383], [8.202, 0.136, 6.01], [4.425, 3.103, 7.279], [7.179, 9.641, 5.198], [0.771, 4.534, 8.092], [8.822, 2.155, 8.238], [4.677, 1.736, 8.118], [5.95, 4.136, 9.651], [8.435, 2.931, 6.872], [0.412, 9.067, 10.209], [7.125, 4.551, 11.968], [3.026, 5.494, 11.141], [3.698, 2.387, 10.998], [1.352, 7.004, 6.124], [7.817, 1.752, 5.887], [5.42, 7.312, 5.036], [9.778, 3.491, 6.172], [2.723, 3.645, 11.022], [3.579, 0.453, 5.681], [8.78, 2.6, 11.274], [2.006, 3.444, 6.061], [3.733, 8.342, 10.306], [9.753, 10.49, 5.53], [1.272, 7.04, 7.757], [3.052, 7.24, 11.232], [5.799, 8.831, 5.603], [4.03, 9.682, 11.165], [2.869, 7.014, 5.575], [2.957, 1.325, 12.003], [7.788, 0.97, 8.653], [6.238, 1.427, 8.442], [0.658, 9.84, 6.026], [8.494, 4.682, 9.713], [2.009, 0.063, 5.471], [0.354, 6.283, 10.155], [0.725, 9.852, 7.635], [8.05, 0.44, 10.144], [7.862, 2.848, 14.253], [3.978, 0.544, 7.259], [3.627, 3.347, 5.884], [0.329, 6.021, 11.807], [2.808, 8.814, 9.009], [5.976, 8.555, 7.196], [4.214, 4.76, 5.285], [7.401, 4.099, 7.395], [1.77, 5.425, 12.21], [-0.168, 7.119, 12.824], [3.879, 1.771, 9.52], [8.524, 4.165, 11.236], [1.288, 5.814, 8.929], [8.503, 1.035, 11.597], [4.593, 5.33, 11.612], [1.241, 9.073, 8.927], [9.864, 4.704, 11.906], [4.566, 9.791, 5.12], [4.319, 6.324, 5.78], [9.908, 0.588, 12.2], [2.755, 5.553, 9.479], [5.675, 4.52, 21.592], [8.262, 2.767, 22.69], [3.012, 9.769, 22.683], [1.406, 4.393, 17.713], [8.265, 9.767, 22.688], [7.116, 1.02, 23.116], [4.266, 6.268, 21.107], [1.544, 6.269, 21.303], [0.428, 4.52, 21.594], [4.112, 6.283, 18.982], [0.92, 2.73, 14.422], [9.242, 2.76, 18.961], [8.262, 6.266, 22.69], [4.306, 4.523, 23.067], [8.151, 7.99, 19.226], [5.474, 6.239, 17.55], [-0.944, 8.022, 23.056], [2.656, 9.866, 17.309], [3.947, 7.11, 15.328], [0.429, 8.02, 21.587], [0.146, 1.018, 19.459], [7.114, 4.52, 23.118], [2.763, 6.286, 17.084], [-0.945, 4.515, 23.064], [7.969, 6.236, 17.382], [8.118, 1.043, 19.169], [1.331, 8.15, 17.81], [1.44, 1.036, 17.891], [2.874, 0.99, 19.306], [5.678, 8.015, 21.588], [2.627, 2.685, 17.469], [1.542, 2.772, 21.307], [5.411, 0.995, 19.349], [5.409, 2.81, 17.489], [6.462, 8.236, 15.579], [-0.983, 2.762, 21.108], [4.055, 2.765, 18.952], [6.796, 6.266, 21.296], [5.43, 8.045, 19.418], [4.263, 2.778, 21.107], [5.679, 1.02, 21.589], [1.541, 9.771, 21.295], [9.204, 9.788, 18.984], [4.305, 1.021, 23.055], [6.702, 1.032, 17.623], [4.048, 9.79, 18.976], [7.116, 8.013, 23.116], [0.173, 4.509, 19.395], [6.791, 2.772, 21.302], [1.865, 8.024, 23.114], [0.157, 2.722, 17.509], [3.012, 2.771, 22.693], [0.158, 8.046, 19.455], [0.426, 1.02, 21.589], [7.28, 9.275, 13.783], [1.865, 1.018, 23.114], [0.214, 6.338, 17.523], [-0.986, 9.771, 21.103], [4.306, 8.02, 23.06], [6.736, 7.983, 17.737], [6.715, 4.51, 17.818], [1.865, 4.523, 23.124], [3.014, 6.27, 22.692], [9.287, 6.254, 18.982], [4.264, 9.766, 21.1], [7.838, 9.757, 17.465], [0.143, 9.799, 17.52], [2.922, 4.617, 19.052], [-0.979, 6.265, 21.11], [8.129, 4.51, 19.255], [-0.944, 1.015, 23.062], [6.788, 9.767, 21.306], [2.897, 7.989, 19.078], [6.754, 4.513, 15.408], [7.888, 2.79, 17.368], [8.644, 8.033, 15.072], [5.422, 4.513, 19.45], [0.535, 3.853, 14.858], [-0.325, 6.495, 15.225], [1.787, 7.692, 15.655], [5.307, 9.737, 17.427], [7.315, 3.663, 14.847], [4.162, 9.482, 15.456], [7.239, 0.908, 12.577], [0.494, 9.179, 12.487], [1.328, 4.583, 15.639], [0.743, 2.566, 12.257], [-0.568, 4.379, 14.524], [4.918, 10.537, 13.433], [7.484, 8.486, 14.853], [6.386, 0.776, 15.319], [2.885, 6.987, 15.942]]}, "run_times": ["melt and quench of 2 cells with the learned potential PET-MAD, 64 runs (164 atoms): 2,156 to 4,932 s each on 4 vCPUs (AMD EPYC, Intel Xeon).", "r²SCAN relaxation, 125 runs (164 atoms): 141 to 1,114 s each on 16 vCPUs (AMD EPYC, Intel Xeon).", "HSE06 single point, 4 runs (164 atoms): 451 to 696 s each on 16 vCPUs (AMD EPYC)."]}